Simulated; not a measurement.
{"formula": "Cs3Mn2O4", "space_group": "P2_1/c", "property": "Bader charges", "method": {"name": "r²SCAN+U (U = 1.7 eV on Mn), with Bader's analysis of the density", "program": "our DFT code", "known_error": "In our tests on over 100 crystals, our DFT code's and VASP's mean charges of an element differed by 0.01 e in the median, and by about 0.3 e at most, in perchlorates, where our DFT code's match a calculation with all the electrons."}, "notes": ["Sites are numbered by element in the order of the structure's list, and are given only where an element's atoms differ by 0.05 e or more.", "A Bader charge is not an oxidation state: in a salt it's usually smaller, and in an alloy it also counts how the atoms share the space.", "Our own script averages the atoms' charges, and gives any maximum of the density on a bond between two like atoms of a non-metal or metalloid to those atoms.", "The remaining notes are on the crystal's structure and ground state.", "In our tests on oxides, the gap in r²SCAN with a U missed measured ones by 0.5 eV on average, and was about as often too wide as too narrow.", "r²SCAN+U can choose the wrong magnetic order, or give one to a crystal that really has none."], "caution": "The crystal's structure or ground state is in some doubt; see the notes after the results.", "values": {"mean_charges_e": {"Cs": 0.81, "Mn": 1.48, "O": -1.35}, "charges_of_unlike_sites_e": {"Mn1": 1.35, "Mn2": 1.61, "Mn3": 1.62, "Mn4": 1.35}, "mean_basin_volumes_Å3": {"Cs": 33.7, "Mn": 12.5, "O": 17.1}}, "structure": {"cell": {"a": 12.795, "b": 10.864, "c": 12.758, "beta": 118.77}, "sites": [["Cs", "4e", 0.0069, 0.141, 0.1044], ["Cs", "4e", 0.0914, 0.021, 0.6743], ["Cs", "4e", 0.1363, 0.6724, 0.729], ["Cs", "4e", 0.3416, 0.1603, 0.2673], ["Cs", "4e", 0.4376, 0.0018, 0.8297], ["Cs", "4e", 0.4765, 0.6627, 0.8929], ["Mn", "4e", 0.2007, 0.2424, 0.4508], ["Mn", "4e", 0.2452, 0.5066, 0.0043], ["Mn", "4e", 0.2579, 0.0077, 0.9855], ["Mn", "4e", 0.2979, 0.7432, 0.5444], ["O", "4e", 0.1217, 0.1014, 0.961], ["O", "4e", 0.1474, 0.6453, 0.9777], ["O", "4e", 0.1507, 0.0817, 0.3593], ["O", "4e", 0.2838, 0.6284, 0.4079], ["O", "4e", 0.2883, 0.1355, 0.6016], ["O", "4e", 0.289, 0.5861, 0.6247], ["O", "4e", 0.3223, 0.1406, 0.9391], ["O", "4e", 0.3915, 0.5976, 0.0782]], "relaxed_in": "r²SCAN+U (U = 1.7 eV on Mn)", "starting_structure": "a measured one from the Crystallography Open Database"}, "ground_state": {"method": "r²SCAN+U", "program": "our DFT code", "energy_above_hull_meV_per_atom": 0, "magnetic_order": "antiferromagnetic", "kind_of_order_is_decided_in_this_method": false}, "notes_on_the_results": {"notes": ["The remaining notes are on the crystal's structure and ground state.", "The magnetic order is undecided, since the lowest states are too close to rank with confidence.", "The gap depends on the order: in r²SCAN+U and on the same k-points, another state, with a net moment of 0.5 μB per formula unit, has a gap that is 0.06 eV narrower."]}, "run_times": {"this_property": ["Our DFT code, r²SCAN+U single point with Bader charges (72 atoms, 36 k-points, spin-polarised): 6.1 min on 32 vCPUs (Intel Xeon)."]}}